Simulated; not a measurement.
{"title": "an adsorbed Ru atom taking I from the terrace, and leaving as RuI, on Ru(10-10) with 1 I on the cell's terrace", "sort": "a metal adatom's uptake of a ligand, and its desorption", "process": "chemical etching, by neutral molecules or atoms in a vacuum, with no ions, light or solvent", "equation": "*Ru + *I → RuI(g)", "notation": "A star marks an atom or group that is bound to the metal, and (g) one molecule in the gas. The adatom is written with every ligand that touches it, whether or not that also touches the terrace.", "surface": "Ru(10-10), with one Ru adatom as *Ru, and 1 further I on the terrace in each cell (1.1 per nm²). A learned potential relaxed 240 arrangements, and DFT 3 of the lowest that have just those ligands on the adatom, a further I near it and a whole terrace. The lowest that kept those ligands and the terrace in DFT is used, and another form may be lower.", "series": [{"series": "A metal's adatom takes a ligand from the terrace and desorbs (the element that it takes: I; the atoms of that element that it already has: 0; its other ligands, which are O atoms: 0; the atoms of that element on the cell's terrace: 1)", "what_changes": "the metal and its face", "here": "Ru on Ru(10-10)"}, {"series": "A metal's adatom takes a ligand from the terrace and desorbs (the metal and its face: Ru on Ru(10-10); the atoms of that element that it already has: 0; its other ligands, which are O atoms: 0; the atoms of that element on the cell's terrace: 1)", "what_changes": "the element that it takes", "here": "I"}, {"series": "A metal's adatom takes a ligand from the terrace and desorbs (the metal and its face: Ru on Ru(10-10); the element that it takes: I; its other ligands, which are O atoms: 0; the atoms of that element on the cell's terrace: 1)", "what_changes": "the atoms of that element that it already has", "here": 0}], "method": {"slab": "The slab was cut from the bulk crystal, with 8 atomic layers. The lowest 4 are held at the bulk's places. For this record DFT relaxed all but the 32 held atoms of the slab's 66 (Ru₆₅I), in a periodic cell of 10.79 by 10.07 Å at 122° (0.92 nm²) that is 22.5 Å high.", "dft": "Plane-wave PAW DFT, with a cutoff of 510 eV (around which the plane waves fade out), a 3×3 mesh of k-points centred on Γ, Gaussian smearing of 0.2 eV and a dipole correction. Each gas is one molecule in a box, at the same cutoff. Structures were converged on r²SCAN+rVV10's own forces, to 0.03 eV/Å unless a doubt says otherwise, by our optimiser, in which a learned potential only chooses the next point. Each energy is then a single point with a search for lower electronic states, magnetic ones included.", "search": "Paths were searched with the potential PET-MAD (PET-MAD-S 1.6, learned from r²SCAN without spin), with D3(BJ) added. From 2 choices of reacting atoms it relaxed 106 poses with the bonds half made, tried to climb from 14 of them to saddles, and drove the bonds from 10 other starts, and found 17 paths, repeats included. The choices were of these sorts: with I pulled along the terrace; with I pulled off the terrace. 5 of the lowest paths were then tried in DFT. Each saddle has a negative curvature in DFT, and was followed down on both sides. A lower path, or another reaction altogether, may exist. Beside those counts, a second search from 28 new starts, with another learned potential, offered DFT one further path. The path from those searches leaves out a move of over 1 Å on the terrace. So a learned potential tried 144 hops, turns and uptakes, in search of a whole route, with any minima that the terrace's symmetry or an exchange of like atoms relates taken as one. DFT sized 3 routes, by a few steps of relaxation at new minima, and across the proposed modes of new saddles. The record gives the best that DFT then followed, with each saddle converged and followed down on both sides, and from intermediate 2 on it's the earlier path. Not every saddle's vibrations were calculated, and at those without, only a few directions were tested for a second negative curvature.", "zero_point_terms": "They are harmonic, from the vibrations of 9 atoms at and around the reacting bonds, with all the others held.", "warnings": "The optimiser's points go through the program's interface for dynamics, which can warn of a trajectory's energy whenever the search jumps to an unrelated structure. A real change of electronic state at a given structure shows against its single point, and is then listed as a doubt."}, "known_errors": ["This sort of step hasn't been checked against measurements. In a related check of 14 measured bonds of H, O, Cl and I atoms to metals, r²SCAN+rVV10 overbound by a mean 12% (28% in the four with a halogen), where RPBE erred by 5%.", "In 25 such steps whose site and path were searched again, from other seeds and harder, the barrier moved by a mean 0.09 eV (16%). It fell by 0.1 to 0.2 eV in four, and rose by 0.1 to 0.5 eV in six. ", "Energies are electronic ones, extrapolated to no smearing, with no zero-point, thermal or entropy terms and no spin–orbit coupling. They hold for this slab and coverage, and the slab's size wasn't varied for this case.", "The adatom stands for one that a step edge, an ion or earlier etching has supplied, and the cost of making it isn't included. Real metals often etch through a thicker reacted layer, or as dimers and trimers, which weren't calculated."], "doubts": ["The leaving molecule has an open shell, for which semilocal DFT without spin–orbit coupling is less sure. That bears only on the energies to the gas.", "Some of these results are doubtful; see the notes after them."], "reacting_bonds": {"mechanism_searched": "The adatom binds one more I, which may also stay bound to the terrace. The path ends at the adsorbed RuI, if that has a minimum, and the desorption is then given only as an energy.", "bonds_to_form": ["Ru65–I66"], "bonds_free_to_break_or_stay": ["Ru51–I66", "Ru57–I66", "Ru59–I66"]}, "outcome": "Three saddles were found on the path. The step's largest rise is from the path's end to the products apart. The barrier's saddle is that of the approach across the terrace, with the new bond's atoms still 4.3 Å apart. The new bond forms over another saddle than the barrier's, which r²SCAN+rVV10 puts at +0.10 eV from the surface before the step. At the path's end the new ligand is on 2 terrace atoms.", "values": [{"quantity": "barrier", "definition": "The energy of saddle 2 less that of the surface before the step. It's the path's largest rise from a minimum to a later saddle.", "eV": {"r²SCAN+rVV10": 0.18, "rev-vdW-DF2": 0.19, "RPBE": 0.19}, "agreement": "The slab's 2 methods with dispersion span 0.01 eV, or 6% of r²SCAN+rVV10's value.", "zero_point_term_to_add_eV": {"r²SCAN+rVV10": 0.0}}, {"quantity": "reverse barrier", "definition": "The energy of saddle 2 less that of the path's end. It's the largest such rise on the way back from the path's end, from a minimum that has the new bond, and before any clearly lower one that lacks it.", "eV": {"r²SCAN+rVV10": 0.4, "rev-vdW-DF2": 0.37, "RPBE": 0.45}, "agreement": "The slab's 2 methods with dispersion span 0.03 eV, or 8% of r²SCAN+rVV10's value.", "zero_point_term_to_add_eV": {"r²SCAN+rVV10": -0.01}}, {"quantity": "largest rise", "definition": "Each method's own largest rise from one state to a later one, between the reactants and the products, among the states that it calculated. In r²SCAN+rVV10 it's from the path's end to the products apart.", "eV": {"r²SCAN+rVV10": 6.67, "rev-vdW-DF2": 7.01, "RPBE": 5.58}, "agreement": "The slab's 2 methods with dispersion span 0.34 eV, or 5% of r²SCAN+rVV10's value.", "zero_point_term_to_add_eV": {"r²SCAN+rVV10": -0.04}}, {"quantity": "reaction energy", "definition": "The energy of the products apart less that of the surface before the step. It's negative where the step releases energy. The surface after was relaxed from this path's end, and may not be in its lowest form.", "eV": {"r²SCAN+rVV10": 6.45, "rev-vdW-DF2": 6.83, "RPBE": 5.32}, "agreement": "The slab's 2 methods with dispersion agree on the sign, and span 0.38 eV, or 6% of r²SCAN+rVV10's value. RPBE, without dispersion, has the same sign as r²SCAN+rVV10.", "zero_point_term_to_add_eV": {"r²SCAN+rVV10": -0.03}}, {"quantity": "reaction energy before anything leaves", "definition": "The energy of the path's end less that of the surface before the step. The path's end may not be the adsorbed product's lowest form.", "eV": {"r²SCAN+rVV10": -0.22, "rev-vdW-DF2": -0.19, "RPBE": -0.26}, "zero_point_term_to_add_eV": {"r²SCAN+rVV10": 0.0}}, {"quantity": "desorption energy of what leaves", "definition": "The energy of the products apart less that of the path's end. It includes the surface's relaxation afterwards, and no barrier to it was searched for. The path's end may not be the adsorbed product's lowest form.", "eV": {"r²SCAN+rVV10": 6.67, "rev-vdW-DF2": 7.01, "RPBE": 5.58}, "agreement": "The slab's 2 methods with dispersion agree on the sign, and span 0.34 eV, or 5% of r²SCAN+rVV10's value. RPBE, without dispersion, has the same sign as r²SCAN+rVV10.", "zero_point_term_to_add_eV": {"r²SCAN+rVV10": -0.04}}], "rate_constants": {"about": "log₁₀ of rates in s⁻¹ over one saddle at one site, by harmonic transition-state theory. Each takes its method's energies, and r²SCAN+rVV10's quantum vibrations of the atoms that the zero-point terms cover, with those under 50 cm⁻¹ raised to that. The spread is that of the methods with dispersion. It isn't the whole error, since tunnelling, other paths, anharmonic motion and the other atoms' entropy are left out. None is given where a barrier is too low for the theory, or from a molecule that the method binds by under 3kT. They haven't been checked against measurements, and aren't rates of growth or etching.", "tables": [{"of": "From the surface before the step over saddle 2. The products lie above this saddle, so the whole step can be far slower.", "rates": [{"celsius": 25, "log10_per_second": {"r²SCAN+rVV10": 9.2, "rev-vdW-DF2": 9.1, "RPBE": 9.0}, "spread_in_decades": 0.1}, {"celsius": 250, "log10_per_second": {"r²SCAN+rVV10": 10.5, "rev-vdW-DF2": 10.5, "RPBE": 10.4}, "spread_in_decades": 0.0}, {"celsius": 600, "log10_per_second": {"r²SCAN+rVV10": 11.2, "rev-vdW-DF2": 11.2, "RPBE": 11.1}, "spread_in_decades": 0.0}]}, {"of": "Backwards from the path's end over saddle 2.", "rates": [{"celsius": 25, "log10_per_second": {"r²SCAN+rVV10": 5.7, "rev-vdW-DF2": 6.2, "RPBE": 4.8}, "spread_in_decades": 0.5}, {"celsius": 250, "log10_per_second": {"r²SCAN+rVV10": 8.6, "rev-vdW-DF2": 8.9, "RPBE": 8.1}, "spread_in_decades": 0.3}, {"celsius": 600, "log10_per_second": {"r²SCAN+rVV10": 10.1, "rev-vdW-DF2": 10.3, "RPBE": 9.8}, "spread_in_decades": 0.2}]}]}, "notes": ["A separate search found no form of the adsorbed product that lies more than 0.05 eV below the path's end in r²SCAN+rVV10.", "In rev-vdW-DF2 the atoms' moments differ much from r²SCAN+rVV10's in the surface before the step, the surface after the step, saddle 1, saddle 2, saddle 3 and the path's end.", "In RPBE the atoms' moments differ much from r²SCAN+rVV10's in the surface before the step, the surface after the step, saddle 1, saddle 2, saddle 3 and the path's end."], "states": {"about": "All of these are r²SCAN+rVV10's, unless a key names another method. An atom's number is its place in the cell, and a bonded neighbour is any atom within about 1.3 times the sum of the covalent radii, which at a saddle can be a mere contact. Energies count from the surface before the step, with any arriving gas far away. An imaginary wavenumber is from DFT's curvature along a direction that the optimiser's model gave, so its size is a lower limit. Atoms' moments are Hirshfeld's. Where a molecule has no bound empty level, its LUMO is a state of its box. A d band's centre is taken from 10 eV below the Fermi level to 5 eV above. The dipole is the whole cell's, and is positive where its positive end is on top.", "in_order": [{"state": "the surface before the step", "is": "a minimum", "energy_eV": 0.0, "lengths_Å": {"Ru65–I66": 5.29, "Ru51–I66": 2.79, "Ru57–I66": 3.87, "Ru59–I66": 3.86}, "bonded_neighbours_Å": {"Ru51": "10 Ru at 2.62 to 2.72, I66 2.79", "Ru57": "8 Ru at 2.59 to 2.74", "Ru59": "9 Ru at 2.52 to 2.74", "Ru65": "Ru56 2.51, Ru59 2.52, Ru62 2.52, Ru54 2.53", "I66": "Ru58 2.70, Ru64 2.70, Ru51 2.79"}, "bader_charges_e": {"Ru51": 0.03, "Ru57": -0.03, "Ru59": -0.07, "Ru65": -0.01, "I66": -0.21}, "moments_muB": {"cell": 0.22, "Ru51": 0.08, "Ru57": 0.78, "Ru59": -0.11, "Ru65": -1.44, "I66": 0.01}, "work_function_eV": 4.35, "d_band_centres_from_the_fermi_level_eV": {"Ru51": -1.93, "Ru57": -1.65, "Ru59": -1.79, "Ru65": -1.48}, "cell's_moment_by_method_muB": {"r²SCAN+rVV10": 0.2, "rev-vdW-DF2": 0.0, "RPBE": 0.0}, "dipole_e_Å": 0.27}, {"state": "the path's start", "is": "a minimum", "energy_eV": 0.0, "lengths_Å": {"Ru65–I66": 5.29, "Ru51–I66": 2.79, "Ru57–I66": 3.87, "Ru59–I66": 3.86}}, {"state": "saddle 1", "is": "a saddle", "energy_eV": 0.16, "lengths_Å": {"Ru65–I66": 5.04, "Ru51–I66": 2.67, "Ru57–I66": 3.22, "Ru59–I66": 3.67}, "angles_deg": {"Ru51–I66–Ru65": 73, "Ru57–I66–Ru65": 48, "Ru59–I66–Ru65": 29}, "imaginary_wavenumber_per_cm": 52, "bonded_neighbours_Å": {"Ru51": "10 Ru at 2.61 to 2.76, I66 2.67", "Ru57": "8 Ru at 2.60 to 2.75, I66 3.22", "Ru59": "9 Ru at 2.52 to 2.75", "Ru65": "Ru56 2.51, Ru62 2.51, Ru59 2.52, Ru54 2.54", "I66": "Ru51 2.67, Ru64 2.70, Ru58 3.19, Ru57 3.22"}, "bader_charges_e": {"Ru51": 0.02, "Ru57": -0.02, "Ru59": -0.06, "Ru65": -0.01, "I66": -0.22}, "moments_muB": {"cell": -0.55, "Ru51": 0.05, "Ru57": 0.62, "Ru59": -0.1, "Ru65": -1.44, "I66": 0.01}, "work_function_eV": 4.35, "dipole_e_Å": 0.27}, {"state": "intermediate 1", "is": "a minimum", "energy_eV": -0.01, "lengths_Å": {"Ru65–I66": 5.04, "Ru51–I66": 2.79, "Ru57–I66": 2.75, "Ru59–I66": 3.88}, "other_bonds_since_the_reactants": "Ru49–I66 formed, and Ru58–I66 parted"}, {"state": "saddle 2", "is": "a saddle", "energy_eV": 0.18, "lengths_Å": {"Ru65–I66": 4.33, "Ru51–I66": 2.67, "Ru57–I66": 2.71, "Ru59–I66": 3.12}, "angles_deg": {"Ru51–I66–Ru65": 88, "Ru57–I66–Ru65": 59, "Ru59–I66–Ru65": 36}, "imaginary_wavenumber_per_cm": 49, "bonded_neighbours_Å": {"Ru51": "10 Ru at 2.61 to 2.75, I66 2.67", "Ru57": "8 Ru at 2.56 to 2.75, I66 2.71", "Ru59": "9 Ru at 2.56 to 2.75, I66 3.12", "Ru65": "Ru62 2.49, Ru54 2.53, Ru56 2.53, Ru59 2.56", "I66": "Ru51 2.67, Ru57 2.71, Ru59 3.12"}, "bader_charges_e": {"Ru51": 0.01, "Ru57": -0.01, "Ru59": -0.03, "Ru65": 0.01, "I66": -0.23}, "moments_muB": {"cell": -0.68, "Ru51": 0.05, "Ru57": 0.29, "Ru59": -0.11, "Ru65": -1.52, "I66": 0.01}, "work_function_eV": 4.33, "dipole_e_Å": 0.28, "other_bonds_since_the_reactants": "Ru58–I66 and Ru64–I66 parted"}, {"state": "intermediate 2", "is": "a minimum", "energy_eV": 0.09, "lengths_Å": {"Ru65–I66": 3.83, "Ru51–I66": 2.79, "Ru57–I66": 2.72, "Ru59–I66": 2.73}, "other_bonds_since_the_reactants": "Ru58–I66 and Ru64–I66 parted"}, {"state": "saddle 3", "is": "a saddle", "energy_eV": 0.1, "lengths_Å": {"Ru65–I66": 3.65, "Ru51–I66": 2.94, "Ru57–I66": 2.71, "Ru59–I66": 2.7}, "angles_deg": {"Ru51–I66–Ru65": 99, "Ru57–I66–Ru65": 71, "Ru59–I66–Ru65": 45}, "imaginary_wavenumber_per_cm": 33, "bonded_neighbours_Å": {"Ru51": "10 Ru at 2.62 to 2.71, I66 2.94", "Ru57": "8 Ru at 2.56 to 2.76, I66 2.71", "Ru59": "9 Ru at 2.59 to 2.76, I66 2.70", "Ru65": "Ru62 2.47, Ru56 2.53, Ru54 2.55, Ru59 2.60", "I66": "Ru59 2.70, Ru57 2.71, Ru51 2.94"}, "bader_charges_e": {"Ru51": 0.03, "Ru57": 0.01, "Ru59": -0.01, "Ru65": 0.04, "I66": -0.25}, "moments_muB": {"cell": -0.29, "Ru51": 0.03, "Ru57": 0.43, "Ru59": -0.11, "Ru65": -1.58, "I66": 0.01}, "work_function_eV": 4.37, "dipole_e_Å": 0.26, "other_bonds_since_the_reactants": "Ru58–I66 and Ru64–I66 parted"}, {"state": "the path's end", "is": "a minimum", "energy_eV": -0.22, "lengths_Å": {"Ru65–I66": 2.78, "Ru51–I66": 3.84, "Ru57–I66": 2.76, "Ru59–I66": 2.72}, "bonded_neighbours_Å": {"Ru51": "10 Ru at 2.60 to 2.70", "Ru57": "8 Ru at 2.61 to 2.73, I66 2.76", "Ru59": "9 Ru at 2.60 to 2.73, I66 2.72", "Ru65": "Ru62 2.48, Ru56 2.49, Ru54 2.59, Ru59 2.63, I66 2.78", "I66": "Ru59 2.72, Ru57 2.76, Ru65 2.78"}, "bader_charges_e": {"Ru51": -0.01, "Ru57": 0.01, "Ru59": 0.01, "Ru65": 0.08, "I66": -0.25}, "moments_muB": {"cell": 0.04, "Ru51": 0.04, "Ru57": 0.46, "Ru59": -0.07, "Ru65": -1.3, "I66": -0.02}, "work_function_eV": 4.51, "dipole_e_Å": 0.19, "other_bonds_since_the_reactants": "Ru58–I66 and Ru64–I66 parted"}, {"state": "the surface after the step", "is": "a minimum", "bonded_neighbours_Å": {"Ru51": "10 Ru at 2.61 to 2.70", "Ru57": "8 Ru at 2.60 to 2.70", "Ru59": "8 Ru at 2.60 to 2.70"}, "bader_charges_e": {"Ru51": -0.03, "Ru57": -0.05, "Ru59": -0.05}, "moments_muB": {"cell": 0.0, "Ru51": 0.0, "Ru57": 0.77, "Ru59": -0.77}, "work_function_eV": 4.86, "cell's_moment_by_method_muB": {"r²SCAN+rVV10": 0.0, "rev-vdW-DF2": 0.0, "RPBE": 0.0}, "dipole_e_Å": 0.01}, {"state": "the leaving gas", "is": "a molecule of RuI", "lengths_Å": {"Ru65–I66": 2.51}, "bonded_neighbours_Å": {"Ru65": "I66 2.51", "I66": "Ru65 2.51"}, "bader_charges_e": {"Ru65": 0.33, "I66": -0.33}, "moments_muB": {"molecule": 3.0, "Ru65": 2.79, "I66": 0.21}, "homo_lumo_gap_eV": {"r²SCAN+rVV10": 1.37}}]}, "structures": {"about": "Positions in Å of the reacting groups and the atoms that hold them, with the vacuum along +z. The minima and saddles are r²SCAN+rVV10's. The slab is periodic in its plane, so two bonded atoms may be printed a cell apart.", "the path's start": "Ru51 1.35 -3.17 13.04; Ru54 1.33 1.06 13.01; Ru56 4.06 1.07 12.99; Ru57 -0.03 -1.05 13.72; Ru58 2.72 -5.38 13.73; Ru59 2.72 -1.02 13.73; Ru62 2.68 3.17 13.72; Ru64 5.37 3.14 13.76; Ru65 2.73 1.07 15.12; I66 1.38 -4.08 15.68", "saddle 1": "Ru51 1.37 -3.18 12.99; Ru54 1.33 1.06 13.01; Ru56 4.06 1.07 12.99; Ru57 -0.02 -1.06 13.76; Ru58 2.72 -5.34 13.73; Ru59 2.73 -1.02 13.73; Ru62 2.67 3.16 13.72; Ru64 5.37 3.14 13.76; Ru65 2.74 1.08 15.13; I66 0.84 -3.56 15.58", "saddle 2": "Ru51 1.36 -3.19 12.99; Ru54 1.34 1.06 13.00; Ru56 4.06 1.07 13.01; Ru57 -0.03 -1.01 13.76; Ru58 2.73 -5.34 13.70; Ru59 2.72 -1.02 13.76; Ru62 2.69 3.17 13.71; Ru64 5.37 3.18 13.76; Ru65 2.69 1.14 15.14; I66 0.91 -2.78 15.59", "saddle 3": "Ru51 1.35 -3.19 13.04; Ru54 1.34 1.07 13.00; Ru56 4.06 1.06 13.00; Ru57 -0.04 -1.02 13.75; Ru58 2.72 -5.33 13.70; Ru59 2.72 -1.02 13.74; Ru62 2.70 3.19 13.71; Ru64 5.38 3.18 13.72; Ru65 2.71 1.17 15.14; I66 1.35 -2.15 15.79", "the path's end": "Ru51 1.35 -3.20 13.00; Ru54 1.34 1.08 13.02; Ru56 4.05 1.05 13.00; Ru57 -0.02 -1.08 13.74; Ru58 2.70 -5.32 13.69; Ru59 2.71 -1.04 13.75; Ru62 2.71 3.20 13.70; Ru64 5.38 3.18 13.73; Ru65 2.81 1.19 15.15; I66 1.37 -0.98 16.12"}, "notes_on_the_results": {"doubts": ["In r²SCAN+rVV10 this slab is slightly lower with weak magnetic moments, which are probably an artefact of the functional.", "The program warned of the electronic state or energy of intermediate 1 (unconfirmed state).", "The program warned of the electronic state or energy of saddle 2 (unconfirmed state).", "The program warned of the electronic state or energy of intermediate 2 (unconfirmed state).", "The program warned of the electronic state or energy of saddle 3 (unconfirmed state)."]}, "run_times": ["search for an adatom's site with the learned potential PET-MAD and D3(BJ), 2 runs (66 atoms): 425 to 438 s each on 16 vCPUs (AMD EPYC).", "r²SCAN+rVV10 relaxation, with the learned potential PET-MAD choosing the steps, 14 runs (64 to 66 atoms): 113 to 2,457 s each on 16 vCPUs (AMD EPYC, AMD EPYC 9755, Intel Xeon, Intel Xeon 6975P-C, Intel Xeon Platinum 8259CL).", "r²SCAN+rVV10 single point, with a search for lower electronic states, 21 runs (64 to 66 atoms): 2,165 to 5,615 s each on 16 vCPUs (AMD EPYC, AMD EPYC 9755, Intel Xeon, Intel Xeon 6975P-C, Intel Xeon Platinum 8488C).", "r²SCAN+rVV10 relaxations of a molecule in the DFT code, from several shapes and spins (2 atoms): 1,534 s on 8 vCPUs (AMD EPYC 9755).", "search for the step's paths with the learned potential PET-MAD and D3(BJ) (66 atoms): 605 s on 16 vCPUs (AMD EPYC).", "starts for a second search with the learned potential PET-MAD and D3(BJ) (66 atoms): 216 s on 8 vCPUs (Intel Xeon).", "searches for saddles and their ends with a learned potential, and not DFT, 6 runs (66 atoms): 3 to 21 s each on one shared H100.", "single points on a second search's paths with the learned potential PET-MAD and D3(BJ) (66 atoms): 26 s on 4 vCPUs (Intel Xeon).", "r²SCAN+rVV10 search for saddles and their ends in the DFT code, with the learned potential PET-MAD choosing the steps, 3 runs (66 atoms): 12,175 to 16,931 s each on 16 vCPUs (AMD EPYC 9755, Intel Xeon, Intel Xeon Platinum 8259CL).", "r²SCAN+rVV10 relaxation of a molecule in the DFT code, with the learned potential PET-MAD choosing the steps, 2 runs (2 atoms): 128 to 170 s each on 8 vCPUs (AMD EPYC, AMD EPYC 9755).", "r²SCAN+rVV10 single point of a molecule in the DFT code, with a search for lower electronic states, 2 runs (2 atoms): 109 to 197 s each on 8 vCPUs (AMD EPYC 9755, Intel Xeon).", "rev-vdW-DF2 single point of a molecule in the DFT code, with a search for lower electronic states (2 atoms): 150 s on 8 vCPUs (AMD EPYC 9755).", "RPBE single point of a molecule in the DFT code, with a search for lower electronic states (2 atoms): 33 s on 8 vCPUs (AMD EPYC 9755).", "rev-vdW-DF2 single point, with a search for lower electronic states, 2 runs (66 atoms): 426 to 463 s each on 16 vCPUs (Intel Xeon 6975P-C).", "RPBE single point, with a search for lower electronic states, 2 runs (66 atoms): 439 to 490 s each on 16 vCPUs (AMD EPYC 9755, Intel Xeon 6975P-C).", "rev-vdW-DF2 single points on 3 structures in the DFT code, with a search for lower electronic states, 2 runs (66 atoms): 1,290 to 1,570 s each on 16 vCPUs (AMD EPYC 9755, Intel Xeon 6975P-C).", "RPBE single points on 3 structures in the DFT code, with a search for lower electronic states, 2 runs (66 atoms): 1,380 to 1,809 s each on 16 vCPUs (AMD EPYC 9755, Intel Xeon 6975P-C).", "r²SCAN+rVV10 force constants by finite differences in the DFT code, 6 runs (64 to 66 atoms): 3,792 to 6,292 s each on 16 vCPUs (AMD EPYC 9755, Intel Xeon 6975P-C).", "r²SCAN+rVV10 force constants by finite differences in the DFT code (2 atoms): 244 s on 8 vCPUs (AMD EPYC 9755).", "relaxations with a learned potential, and not DFT (66 atoms): 1 s on one shared H100.", "r²SCAN+rVV10 rough relaxation of a proposed saddle across its mode in the DFT code, with the learned potential PET-MAD choosing the steps, 6 runs (66 atoms): 926 to 1,420 s each on 16 vCPUs (AMD EPYC 9755).", "r²SCAN+rVV10 rough relaxation of a proposed minimum in the DFT code, with the learned potential PET-MAD choosing the steps, 3 runs (66 atoms): 1,041 to 1,517 s each on 16 vCPUs (AMD EPYC 9755)."]}